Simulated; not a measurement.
{"formula": "Ca2GaTaO6", "space_group": "P2_1/c", "property": "Seebeck coefficient against doping and temperature", "of": {"carriers": "holes"}, "method": {"name": "Boltzmann equation at a constant relaxation time, on HSE06's bands with spin–orbit coupling", "program": "The DFT code and BoltzTraP2 26.3.1", "known_error": "In our only tests with gaps over 1 eV in r²SCAN, on three oxides and TiCoSb, whose gaps reach 2.2 eV, it fell short of all 14 measured coefficients, typically by a third. Our tests had bands that were fitted to HSE06's levels at fewer k-points."}, "notes": ["Each mass is that of one parabolic band with as many holes and the same conductivity or Seebeck coefficient.", "The values without an axis are for grains of all orientations side by side. In so low a symmetry the axes are the conductivity's principal ones, which are found anew at each doping and temperature.", "While one sign of carrier conducts, the coefficient depends on how the relaxation time changes with energy, and not on its length. The second set of values has scattering in proportion to the density of states, which in doped crystals missed measurements by more, nearly always falling short, and sometimes had the wrong sign.", "Doping only moves the Fermi level in the static crystal's bands, which is crude at 10²¹ per cm³. Phonon drag and polarons are left out, and whether the crystal can be so doped or so heated isn't calculated.", "The remaining notes are on the crystal's structure and ground state.", "In a wide-gap oxide of Ti, V, Nb, Ta, Mo or W, the gap in r²SCAN is typically 0 to 15% below the measured edge of absorption, by our tests."], "caution": "Some of these results are doubtful; see the notes after them.", "values": {"net_doping_per_cm3": [1e+18, 1e+19, 1e+20, 1e+21], "seebeck_coefficient_microvolt_per_K": {"300 K": [781, 583, 386, 197], "600 K": [878, 679, 481, 286], "900 K": [932, 734, 535, 339]}, "seebeck_coefficient_with_scattering_by_density_of_states_microvolt_per_K": {"300 K": [705, 507, 310, 124], "600 K": [822, 623, 426, 234], "900 K": [898, 699, 501, 308]}, "seebeck_coefficient_by_axis_microvolt_per_K": {"best conducting": {"300 K": [768, 570, 373, 182], "600 K": [892, 693, 495, 300], "900 K": [941, 743, 545, 348]}, "second": {"300 K": [796, 598, 401, 215], "600 K": [865, 666, 468, 274], "900 K": [926, 727, 529, 333]}, "third": {"300 K": [780, 582, 385, 195], "600 K": [874, 675, 477, 282], "900 K": [926, 728, 530, 333]}}, "conductivity_over_relaxation_time_1e18_per_ohm_m_s": {"300 K": [0.0045, 0.045, 0.45, 3.9], "600 K": [0.0026, 0.026, 0.26, 2.4], "900 K": [0.002, 0.02, 0.2, 2.0]}, "conductivity_over_relaxation_time_by_axis_1e18_per_ohm_m_s": {"best conducting": {"300 K": [0.0051, 0.051, 0.5, 4.2], "600 K": [0.0029, 0.029, 0.29, 2.8], "900 K": [0.0024, 0.024, 0.24, 2.4]}, "second": {"300 K": [0.0045, 0.045, 0.45, 4.0], "600 K": [0.0026, 0.026, 0.26, 2.4], "900 K": [0.0019, 0.019, 0.19, 1.9]}, "third": {"300 K": [0.004, 0.04, 0.4, 3.4], "600 K": [0.0022, 0.022, 0.22, 2.1], "900 K": [0.0017, 0.017, 0.17, 1.7]}}, "fermi_level_below_the_valence_band_top_eV": {"300 K": [-0.18, -0.12, -0.06, 0.01], "600 K": [-0.42, -0.3, -0.18, -0.06], "900 K": [-0.68, -0.51, -0.33, -0.15]}, "conductivity_mass_in_electron_masses": {"300 K": [6.2, 6.2, 6.3, 7.2], "600 K": [11, 11, 11, 12], "900 K": [14, 14, 14, 14]}, "seebeck_mass_in_electron_masses": {"300 K": [9.3, 9.3, 9.3, 9.4], "600 K": [9.8, 9.8, 9.8, 9.8], "900 K": [9.9, 9.9, 9.9, 10]}, "highest_power_factor_over_relaxation_time_1e10_W_per_m_K2_s": {"300 K": 15, "600 K": 20, "900 K": 23}, "doping_at_that_power_factor_per_cm3": {"300 K": 1e+21, "600 K": 1e+21, "900 K": 1e+21}, "seebeck_coefficient_at_that_power_factor_microvolt_per_K": {"300 K": 197, "600 K": 286, "900 K": 339}, "gap_of_these_bands_eV": 6.02}, "structure": {"cell": {"a": 5.404, "b": 5.514, "c": 9.388, "beta": 124.96}, "sites": [["Ca", "4e", 0.2383, 0.045, 0.7486], ["Ga", "2a", 0, 0, 0], ["Ta", "2d", 0.5, 0, 0.5], ["O", "4e", 0.1639, 0.2073, 0.4573], ["O", "4e", 0.2494, 0.7086, 0.4555], ["O", "4e", 0.3332, 0.023, 0.2498]], "relaxed_in": "r²SCAN", "starting_structure": "a guess, made by putting other elements into a known structure and scaling its cell"}, "ground_state": {"method": "r²SCAN", "program": "dft", "energy_above_hull_meV_per_atom": 0, "magnetic_order": "none"}, "notes_on_the_results": {"notes": ["The holes are so heavy that they may hop rather than move in bands, which the calculation assumes.", "HSE06's levels were calculated at every k-point. A rough fit to them, from r²SCAN's bands, served only to choose the first of those k-points.", "The bands have a gap of 6.02 eV, against a gap of 4.89 eV in r²SCAN with spin–orbit coupling.", "Within 0.3 eV of their top, the valence bands have maxima at a point near k = (0.29, 0.26, −0.35) (4 valleys), at the zone-boundary point k = (0.5, 0, 0) (one valley, 0.03 eV lower), at the zone-boundary point k = (0, 0, 0.5) (one valley, shared by 2 bands, 0.03 eV lower), at the zone-boundary point k = (0.5, 0, 0) (one valley, 0.05 eV lower) and further off at other points. Here k is in the reciprocal axes of the conventional cell. Valleys with a barrier of under 15 meV between them count as one. Where two bands cross, the interpolation can make the crossing look like a valley.", "The sums count the calculated bands' states within 1.2 eV of the band edges, with BoltzTraP2's limit on the Fermi function's argument (fd._FD_XMAX) set to 60. For the second set, our script finds the mean squared velocity at each energy in bins of 0.005 meV, on up to eight randomly shifted k-meshes.", "BoltzTraP2 interpolated the bands from 173 k-points that symmetry leaves distinct, and misses further points near the edges by about 3 meV. As a check, the sums were repeated with those further points in the interpolation, with other random shifts. That changes the given tables of Seebeck coefficients and conductivities by 5% or less, with a coefficient's size taken as at least 86 μV/K and at most 500.", "The highest power factor is sought among the dopings of 10¹⁷ to 10²¹ per cm³ that give the coefficient the carriers' own sign, and leave the Fermi level within 0.5 eV of the gap. At 300, 600 and 900 K it is still rising at one of those limits."]}, "run_times": {"this_property": ["r²SCAN+SOC single point with band energies, 5 runs (20 atoms, 36 k-points): from 14 s (bands at 8 k-points) to 50 s (bands at 66 k-points) on 16 vCPUs (AMD EPYC), summing to 3.0 min.", "Gaussian-process model of a hybrid's correction to the bands, 3 runs: 2 to 3 s each on 4 vCPUs (AMD EPYC), summing to 7 s.", "HSE06+SOC single point with band energies, 3 runs (20 atoms, 18 k-points, light settings): from 92 s (bands at 9 k-points) to 99 s (bands at 12 k-points) on 16 vCPUs (AMD EPYC), summing to 4.8 min.", "HSE06+SOC single point with band energies, 4 runs (20 atoms, 18 k-points, light settings): from 3.2 min (bands at 12 k-points) to 13 min (bands at 72 k-points) on 16 vCPUs (Intel Xeon), summing to 38 min.", "BoltzTraP2, band interpolation and Boltzmann transport, 2 runs (20 atoms, 21 bands): 54 s (173 irreducible k-points) and 55 s (213 irreducible k-points) on 4 vCPUs (Intel Xeon).", "BoltzTraP2, band interpolation and search for valleys (20 atoms, 21 bands, 173 irreducible k-points): 4 s on 4 vCPUs (Intel Xeon).", "Together these used 12 vCPU-hours."]}}